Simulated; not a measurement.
{"step": "Mo(NH2)F4* → Mo(NH2)F3* + F*", "face": "β-Mo₂N(001)", "about": "Part of a network of reactions for the thermal atomic layer deposition of Mo2N on itself. The slab was cut from the crystal at rev-vdW-DF2's lattice (a = 4.244, c = 7.987 Å), and is 10.3 Å thick, with its lowest 67% of atoms held and Mo and N outermost. In rev-vdW-DF2 it had the lowest surface energy of 12 endings with the film's own formula, of 8 low-index faces that aren't polar, each in its smallest cell. In rev-vdW-DF2's tests of this slab with Cl, CO and an adatom, a finer k-mesh than the energies' moved an energy of adsorption by up to 0.03 eV (1.3%), a wider cell (where the site was the same) by 0.01 eV (0.4%), and more held layers by 0.01 eV (0.6%), where the percentages are of those energies' mean size. In rev-vdW-DF2 3.5% of the bulk crystal's phonon modes are imaginary, down to 125i cm⁻¹, so it may distort, though this slab didn't. By that functional's static energies this ending would take up more N wherever the film is stable, so a lone fragment here binds to a face that would probably be partly covered. Vibrations are taken on a rigid slab, so by the reduced mass the stretch of a bond to one of its N, other than H's, can be a quarter or more too low. The film is taken to be this form of the crystal, though it may grow in another, or be amorphous.", "method": "Plane-wave PAW DFT in our DFT code. rev-vdW-DF2 made the structures and vibrations, from starts that learned potentials proposed, and r²SCAN+rVV10, optB88-vdW and RPBE are single points on those structures. optB88-vdW is close kin to rev-vdW-DF2, so their agreement shows little, and RPBE has no dispersion, so it binds large fragments too weakly. A star marks what is adsorbed. Each fragment is alone in its cell on a clean face, where a film that grows is crowded and rough. Energies are electronic, with no zero-point energy unless they say so. The slab is Mo72N36, with its lowest 72 atoms held, in a cell of 1.08 nm² by 27.5 Å, with a dipole correction. Its k-mesh is 2×2 shifted for structures and 3×3 shifted for energies, which are extrapolated from a Gaussian smearing of 0.2 eV. Each energy had a search for lower electronic states. rev-vdW-DF2's also tested for a magnet, and the other methods have spin only where it found one. Wavenumbers are with the slab held still, so by the reduced mass the stretch of a bond to one of its atoms is too low, by up to about half where that atom is much the lighter. Reactants and products are each at their lowest found, and apart, from runs that aren't among those timed here. Atoms count as bonded within 1.22 times the sum of their covalent radii plus 0.1 Å, and hollows of different stacking aren't told apart.", "search": "The learned potential PET-MAD began 18 scans and 40 guesses with the bonds half made, and refined the lowest, which it also tried at 24 other places. Another learned potential climbed from 32 copies of the lowest tops. DFT tried 3 of the lowest paths, and a lower one may exist. Moves between sites and conformers are taken to be faster than the step. One calculator jumped between all these structures, which is the likely cause of any warning on its trajectory's energy.", "known_errors": ["Against 15 barriers of small molecules on Ru, Rh, Ir and NiAl, derived from measurements (three are those of functionals that match molecular beams, one of them RPBE), the mean absolute error was 0.41 eV (46% of the mean size) in rev-vdW-DF2, 0.50 (55%) in r²SCAN+rVV10, 0.35 (39%) in optB88-vdW and 0.16 (18%) in RPBE. On average rev-vdW-DF2 put the 7 from the gas 0.56 eV (77%) too low, the 5 splittings on the surface 0.29 eV (31%) too low and the 3 recombinations 0.28 eV (22%) too high. In rev-vdW-DF2, 29 differences between them of over 0.2 eV (0.87 on average) were 58% off, and 86% had the right sign. So rev-vdW-DF2 missed our pass mark (0.2 eV and 25%, with differences under 50% off and 85% right in sign). RPBE met it. Trends between faces are barely tested. No measured case had a halogen, a precursor or a large ligand, or was on Mo or a silicide.", "In all 26 whole reactions that were checked against tabulated enthalpies (of metal halides, carbonyls and RuO₄), all four methods put the way from the gaseous precursor to the film too far uphill, by a mean 1.6 to 1.9 eV a molecule (47% to 57% of the mean size). Their spread doesn't show this error, and how it's shared among the steps is unknown.", "A random 162 steps were searched again on PET-MAD alone, about three times as hard and from another seed. In rev-vdW-DF2 its top was over 0.1 eV lower (about 14% of a typical barrier) in 24, and that much higher in 11. Only 10 of the lower ones were converged saddles that lead to the products, and those were at most 0.5 eV lower.", "As a test of the program alone, VASP made r²SCAN+rVV10 single points on the same structures for 1099 steps of smaller fragments without spin. Its barriers differed from our DFT code's by a mean 0.004 eV (0.6% of their mean size), and by at most 0.03."], "outcome": "The top is a saddle that was converged on DFT's forces, with a negative curvature along its mode. DFT relaxations from its two sides gave the structures before and after it. Those could stop at 0.05 eV/Å, so either may be a shelf and no true minimum.", "top_above_the_reactants_eV": {"rev-vdW-DF2": 0.84, "r²SCAN+rVV10": 0.94, "optB88-vdW": 0.81, "RPBE": 0.78, "range": "0.16 eV, 19% of their mean size (0.13 eV without RPBE)"}, "reaction_energy_eV": {"rev-vdW-DF2": -0.26, "r²SCAN+rVV10": -0.25, "optB88-vdW": -0.29, "RPBE": -0.21, "range": "0.08 eV, 32% of their mean size (0.04 eV without RPBE)", "signs": "agree"}, "rates": {"about": "By transition-state theory, at kT/h over the highest in free energy of the top and the two sides, with no tunnelling, diffusion or count of equivalent paths. Where two fragments meet, a constant is per site, and is to be multiplied by both coverages. The adsorbate's atoms vibrate harmonically on a rigid slab, with imaginary modes and those under 50 cm⁻¹ raised to that, which understates the entropy of what is loosely bound.", "°C": [200, 300, 400], "forward": {"rev-vdW-DF2_zero_point_change_to_the_top_eV": -0.03, "rev-vdW-DF2_prefactor_over_the_top_at_300_°C_per_s": "1.7e+13", "log10_rate_constant_per_s": {"rev-vdW-DF2": [4.6, 6.1, 7.2], "r²SCAN+rVV10": [3.5, 5.3, 6.5], "optB88-vdW": [4.9, 6.4, 7.4], "RPBE": [5.3, 6.7, 7.7], "range": [1.8, 1.4, 1.2], "range_without_RPBE": [1.4, 1.1, 0.9]}}, "backward": {"rev-vdW-DF2_zero_point_change_to_the_top_eV": -0.01, "rev-vdW-DF2_prefactor_over_the_top_at_300_°C_per_s": "8.3e+12", "log10_rate_constant_per_s": {"rev-vdW-DF2": [1.2, 3.3, 4.8], "r²SCAN+rVV10": [0.3, 2.5, 4.1], "optB88-vdW": [1.3, 3.3, 4.8], "RPBE": [2.5, 4.3, 5.6], "range": [2.2, 1.8, 1.5], "range_without_RPBE": [1.0, 0.8, 0.7]}}}, "in_rev-vdW-DF2": {"apart": {"Mo(NH2)F4*": "Mo to 4 Mo; F to 1 Mo (×3); N to 1 Mo", "Mo(NH2)F3*": "Mo to 4 Mo; F to 1 Mo (×3); N to 1 Mo", "F*": "F to 1 Mo"}, "along_the_path": {"before": {"eV_against_the_top_on_the_structures_mesh": -0.84, "parting_Mo1–F3_Å": 2.09, "bonded": "Mo to 4 Mo; F to 1 Mo (×3); N to 1 Mo"}, "top": {"eV_against_the_top_on_the_structures_mesh": 0.0, "parting_Mo1–F3_Å": 3.09, "bonded": "Mo to 4 Mo; F to 1 Mo (×3); N to 1 Mo"}, "after": {"eV_against_the_top_on_the_structures_mesh": -1.16, "parting_Mo1–F3_Å": 4.8, "bonded": "Mo to 4 Mo; F to 1 Mo (×4); N to 1 Mo"}}, "at_the_top": {"bonds_to_the_slab_Å": {"Mo1–Mo(s)": [2.81, 2.81, 2.85, 3.0], "F2–Mo(s)": [2.1], "F3–Mo(s)": [2.02], "F5–Mo(s)": [2.11], "N6–Mo(s)": [2.15]}, "own_bonds_Å": {"Mo1–F2": 2.06, "Mo1–F4": 1.89, "Mo1–F5": 2.06, "Mo1–N6": 2.05, "N6–H7": 1.03, "N6–H8": 1.03}, "bader_charge_e": -1.51, "bader_charges_e": {"Mo1": 1.54, "F2": -0.68, "F3": -0.69, "F4": -0.6, "F5": -0.68, "N6": -1.14, "H7": 0.38, "H8": 0.38}, "work_function_eV": {"clean": 4.15, "with_it": 4.73}, "d_band_centre_of_the_bonded_atoms_when_clean_eV": -0.3, "moment_of_the_cell_μB": 0.95, "largest_move_of_a_slab_atom_Å": 0.16, "wavenumbers_cm-1": "115i 75 96 111 145 153 168 188 199 211 334 346 421 425 449 468 540 621 641 778 784 1481 3314 3399", "structure_Å": "Mo1 0.00 0.00 1.75; F2 -1.39 1.51 1.91; F3 -1.94 -2.39 1.47; F4 -0.71 -0.69 3.36; F5 1.50 -1.40 1.90; N6 1.42 1.47 1.85; H7 1.09 2.33 2.29; H8 2.29 1.16 2.30; Mo(s) -1.44 -1.45 -0.25; Mo(s) 1.54 1.56 -0.29; Mo(s) -1.41 1.45 -0.20; Mo(s) 1.50 -1.34 -0.21"}}, "doubts": ["Some of these results are doubtful; see the notes after them."], "notes_on_the_results": {"doubts": ["Mo(NH2)F4* has a moment in r²SCAN+rVV10 that differs from rev-vdW-DF2's by over 2 μB, so that energy may include the slab's own magnetism.", "Mo(NH2)F3* has a moment in r²SCAN+rVV10 that differs from rev-vdW-DF2's by over 2 μB, so that energy may include the slab's own magnetism.", "The top has a moment in r²SCAN+rVV10 that differs from rev-vdW-DF2's by over 2 μB, so that energy may include the slab's own magnetism."]}, "run_times": ["a search for a fragment's poses with the learned potential PET-MAD (116 atoms): 956 s on 16 vCPUs (Intel Xeon).", "a search for a step's saddles with the learned potential PET-MAD (116 atoms): 942 s on 16 vCPUs (AMD EPYC).", "rev-vdW-DF2 search for a saddle and its ends in our DFT code, with the learned potential PET-MAD choosing the steps, 2 runs (116 atoms): 1,084 to 6,512 s each on 16 vCPUs (AMD EPYC, Intel Xeon).", "rev-vdW-DF2 relaxation of a slab in our DFT code (108 atoms): 56 s on 16 vCPUs (AMD EPYC).", "rev-vdW-DF2 single point on a slab in our DFT code, with a search for lower electronic states, 2 runs (108 atoms): 31 to 1,487 s each on 16 vCPUs (AMD EPYC, Intel Xeon).", "r²SCAN+rVV10 single point on a slab in our DFT code, with a search for lower electronic states (108 atoms): 227 s on 16 vCPUs (AMD EPYC).", "optB88-vdW single point on a slab in our DFT code, with a search for lower electronic states (108 atoms): 95 s on 16 vCPUs (Intel Xeon).", "RPBE single point on a slab in our DFT code, with a search for lower electronic states (108 atoms): 122 s on 16 vCPUs (Intel Xeon).", "searches for saddles and their ends with a learned potential, and not DFT (116 atoms): 30 s on one shared H100.", "rev-vdW-DF2 single point on a slab in our DFT code, with a search for lower electronic states (116 atoms): 314 s on 32 vCPUs (AMD EPYC).", "r²SCAN+rVV10 single point on a slab in our DFT code, with a search for lower electronic states (116 atoms): 4,891 s on 32 vCPUs (Intel Xeon).", "optB88-vdW single point on a slab in our DFT code, with a search for lower electronic states (116 atoms): 259 s on 32 vCPUs (AMD EPYC).", "RPBE single point on a slab in our DFT code, with a search for lower electronic states (116 atoms): 296 s on 32 vCPUs (AMD EPYC).", "rev-vdW-DF2 force constants of an adsorbate by finite differences in our DFT code, 2 runs (116 atoms): 741 to 1,009 s each on 16 vCPUs (AMD EPYC)."]}